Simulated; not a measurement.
{"formula": "TaMo4Si3", "space_group": "I4/mcm", "property": "orbital make-up of the electronic states", "method": {"name": "r²SCAN, with Löwdin's projections of the states", "program": "our DFT code", "known_error": "In our tests on 61 crystals, our DFT code and VASP agreed within 0.05 eV on a centre and 1 point on a share nine times in ten, but another choice of orbitals often changes a share by 10 to 60% of itself, and typically moves a centre by 0.1 eV, or by 0.3 for an early metal's d and 0.7 for a metal's p."}, "notes": ["Our DFT code projects the states on free atoms' orbitals, made orthogonal by Löwdin's method, and our own script averages over energy, so counts and shares are approximate.", "A shell's centre is the mean energy of the middle 80% of its filled states, over all its element's atoms, and its marks are the means around their 10% and 90% points. Its count includes its share of the bonds, so a formally empty shell has one too.", "Energies are from the Fermi level, and states are counted down to −17 eV. A shell may have gaps between its marks, so its centre is a mean and needn't be a level. Weight in a distant band can pull a mark far out, and the centre too.", "Densities of states are of both spins, and are converged to about 5%, except beside narrow peaks and in dips. Those at the Fermi level are averaged over about 0.1 eV, so beside a steep edge they take in its tail.", "The rest of the states lies in shells that aren't named, such as most elements' outer s, or in no orbital, as between the atoms. Most metals' empty p shells aren't projected on, so their neighbours' counts and shares take in part of that weight.", "These states are calculated without spin–orbit coupling, which would split Ta 5d."], "structure": {"cell": {"a": 9.668, "c": 4.982}, "sites": [["Ta", "4b", 0, 0.5, 0.25], ["Mo", "16k", 0.072, 0.2235, 0], ["Si", "4a", 0, 0, 0.25], ["Si", "8h", 0.172, 0.672, 0]], "relaxed_in": "r²SCAN", "starting_structure": "a calculated one, made by putting other elements into a structure from the Materials Project or the Crystallography Open Database and relaxing it with the learned potential PET-OMat"}, "values": {"filled_shells": {"Ta 5d": {"electrons_per_atom": 4.1, "centre_eV": -3.01, "lower_mark_eV": -6.3, "upper_mark_eV": -0.9}, "Mo 4d": {"electrons_per_atom": 5.4, "centre_eV": -2.93, "lower_mark_eV": -6.2, "upper_mark_eV": -0.7}, "Si 3p": {"electrons_per_atom": 2.7, "centre_eV": -4.39, "lower_mark_eV": -7.1, "upper_mark_eV": -2.0}}, "states_at_the_fermi_level_per_eV_per_atom": 0.59, "mean_states_per_eV_per_atom_in_ranges_from_the_fermi_level": {"−1.5 to 0 eV": 0.53, "−0.3 to 0 eV": 0.5, "0 to 0.3 eV": 0.64, "0 to 1.5 eV": 0.71}, "shares_at_the_fermi_level_percent": {"Mo 4d": 77, "Ta 5d": 12, "Si 3p": 5, "the rest": 6}, "states_at_the_fermi_level_per_eV_per_atom_of_its_element": {"Ta 5d": 0.56, "Mo 4d": 0.91, "Si 3p": 0.074}}, "ground_state": {"method": "r²SCAN", "program": "our DFT code", "energy_above_hull_meV_per_atom": 57, "magnetic_order": "none"}, "notes_on_the_results": {"notes": ["Within 1.5 eV of the Fermi level the density of states, per eV and atom and averaged over about 0.1 eV, is highest (0.85) at +0.40 eV. Within 1.5 eV of the Fermi level it is lowest (0.44) at −0.70 eV."]}, "run_times": {"this_property": ["Our DFT code, r²SCAN single point with density of states (16 atoms, 8×8×8 k-mesh, 15×15×15 k-mesh for the density of states): 42 s on 16 vCPUs (AMD EPYC)."]}}